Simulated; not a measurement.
{"formula": "Ca2LaMg2In2", "space_group": "R-3m", "property": "relaxed structure and formation energy", "method": {"name": "r²SCAN", "program": "dft", "known_error": "On alloys and other crystals with few anions or none in our tests, it missed measured formation enthalpies by 0.05 eV per atom and volumes by 1.5% on average. Its competing phases and elements may have used any of our builds. Put on one zero, their energies agreed within 0.13 meV per atom in nine of ten, but about one magnetic run in fifty ended in another state."}, "notes": ["A learned potential took the relaxation's first steps, and DFT finished it. No distortion of lower symmetry was looked for, except any that an order of spins or orbitals brings, so the crystal may be unstable against one.", "The hull is built from a list of measured and predicted phases of these elements, in the same method. Most of those were relaxed by a learned potential and then loosely by DFT, which in a few left the potential's cell as it was.", "The states at the Fermi level are averaged over about 0.1 eV.", "Our list of phases has no other structure of this formula, so none was compared.", "r²SCAN can give a metal moments that are too large, or that the real one lacks, and can choose the wrong order."], "structure": {"cell": {"a": 5.045, "c": 28.389}, "sites": [["Ca", "6c", 0, 0, 0.1304], ["La", "3a", 0, 0, 0], ["Mg", "6c", 0, 0, 0.4007], ["In", "6c", 0, 0, 0.2609]], "relaxed_in": "r²SCAN", "before_relaxation": {"source": "a calculated one from the Alexandria database", "space_group": "R-3m", "cell": {"a": 5.076, "c": 28.237}, "sites": [["Ca", "6c", 0, 0, 0.1301], ["La", "3a", 0, 0, 0], ["Mg", "6c", 0, 0, 0.3988], ["In", "6c", 0, 0, 0.2615]]}}, "values": {"formation_energy_eV_per_atom": -0.392, "energy_above_hull_meV_per_atom": 56, "cohesive_energy_eV_per_atom": 2.72, "band_gap_eV": 0.0, "states_at_fermi_level_per_eV_per_atom": 0.43, "unenhanced_sommerfeld_coefficient_mJ_per_K2_per_mol_of_atoms": 1.02, "density_g_per_cm3": 3.96, "volume_Å3_per_atom": 29.79, "magnetic_order": "ferromagnetic", "kind_of_order_is_decided_in_this_method": true, "net_moment_μB_per_formula_unit": 0.75, "dimensions_of_bonding": 3, "is_polar": false, "nearest_neighbours_Å": {"Mg–In": 2.92, "Ca–In": 3.35, "La–Mg": 3.48}, "neighbours": {"Ca": "4 In (3 at 3.35 and 1 at 3.70 Å), 3 Mg at 3.42 Å, 3 Ca at 3.57 Å and 1 La at 3.70 Å", "La": "6 Mg at 3.48 Å, 6 In at 3.56 Å and 2 Ca at 3.70 Å", "Mg": "3 In at 2.92 Å, 3 Ca at 3.42 Å and 3 La at 3.48 Å", "In": "3 Mg at 2.92 Å, 4 Ca (3 at 3.35 and 1 at 3.70 Å) and 3 La at 3.56 Å"}, "lowest_mixture_of_other_formulas": [{"formula": "LaMgIn", "space_group": "P-62m", "share_of_atoms": 0.429, "formation_energy_eV_per_atom": -0.542, "structure_is_by_analogy": true}, {"formula": "Ca2In", "space_group": "Pnma", "share_of_atoms": 0.286, "formation_energy_eV_per_atom": -0.468, "structure_is_from": "the Materials Project"}, {"formula": "Ca2Mg3In", "space_group": "P6_3/mmc", "share_of_atoms": 0.286, "formation_energy_eV_per_atom": -0.287, "structure_is_from": "our own calculations"}], "energy_above_that_mixture_meV_per_atom": 56}, "notes_on_the_results": {"notes": ["The formation energy is relative to fcc Ca, double hcp La, hcp Mg and tetragonal In."]}, "run_times": {"relaxation_and_ground_state": ["The learned potential PET-MAD, first guess at the structure, which DFT may not use (7 atoms): 12 s on 4 vCPUs (AMD EPYC).", "r²SCAN single point, 7 runs: from 8 s (7 atoms, 196 k-points, light settings) to 22 s (14 atoms, 98 k-points, spin-polarised, light settings) on 4 vCPUs (AMD EPYC), summing to 1.8 min.", "r²SCAN single point, 3 runs (spin-polarised): from 13 s (14 atoms, 100 k-points, light settings) to 19 s (7 atoms, 500 k-points) on 16 vCPUs (AMD EPYC), summing to 46 s.", "r²SCAN relaxation (7 atoms, 242 k-points, spin-polarised, 5 steps): 15 s on 16 vCPUs (AMD EPYC).", "r²SCAN single point with band energies (7 atoms, 500 k-points, bands at 150 k-points, spin-polarised): 22 s on 16 vCPUs (AMD EPYC).", "Together these used 30 vCPU-minutes."]}}